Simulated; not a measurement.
{"formula": "TlAgHgF6", "space_group": "P4_2nm", "property": "orbital make-up of the electronic states", "method": {"name": "r²SCAN, with Löwdin's projections of the states", "program": "our DFT code", "known_error": "In our tests on 61 crystals, our DFT code and VASP agreed within 0.05 eV on a centre and 1 point on a share nine times in ten, but another choice of orbitals often changes a share by 10 to 60% of itself, and typically moves a centre by 0.1 eV, or by 0.3 for an early metal's d and 0.7 for a metal's p."}, "notes": ["Our DFT code projects the states on free atoms' orbitals, made orthogonal by Löwdin's method, and our own script averages over energy, so counts and shares are approximate.", "A shell's centre is the mean energy of the middle 80% of its filled states, over all its element's atoms, and its marks are the means around their 10% and 90% points. Its count includes its share of the bonds, so a formally empty shell has one too.", "What a shell has below the lowest energy that is counted, as in the 2s bands of N, O and F, is left out, so its count can be short.", "Energies are from the Fermi level, and states are counted down to −12 eV, or −17 for Tl 6s and Hg 5d. A shell may have gaps between its marks, so its centre is a mean and needn't be a level. Weight in a distant band can pull a mark far out, and the centre too.", "Densities of states are of both spins, and are converged to about 5%, except beside narrow peaks and in dips. Those at the Fermi level are averaged over about 0.1 eV, so beside a steep edge they take in its tail.", "The rest of the states lies in shells that aren't named, such as most elements' outer s, or in no orbital, as between the atoms. Most metals' empty p shells aren't projected on, so their neighbours' counts and shares take in part of that weight.", "These states are calculated without spin–orbit coupling, which would split Hg 5d and Tl 6p.", "The remaining notes are on the crystal's structure and ground state.", "r²SCAN puts Cu's and Ag's filled d levels too high, so such a compound's gap is typically 1 to 2 eV too narrow, and can close."], "structure": {"cell": {"a": 5.234, "c": 10.916}, "sites": [["Tl", "2a", 0, 0, 0], ["Ag", "2a", 0, 0, 0.3339], ["Hg", "2a", 0, 0, 0.6684], ["F", "4c", 0.1846, 0.1846, 0.8427], ["F", "4c", 0.1956, 0.1956, 0.1512], ["F", "4c", 0.2079, 0.2079, 0.5078]], "relaxed_in": "r²SCAN", "starting_structure": "a calculated one from the Alexandria database"}, "values": {"filled_shells": {"Tl 6s": {"electrons_per_atom": 0.7, "centre_eV": -6.89, "lower_mark_eV": -7.4, "upper_mark_eV": -3.4}, "Tl 6p": {"electrons_per_atom": 0.5, "centre_eV": -4.75, "lower_mark_eV": -6.3, "upper_mark_eV": -2.7}, "Ag 4d": {"electrons_per_atom": 9.9, "centre_eV": -0.81, "lower_mark_eV": -2.5, "upper_mark_eV": -0.2}, "Hg 5d": {"electrons_per_atom": 9.9, "centre_eV": -5.31, "lower_mark_eV": -6.5, "upper_mark_eV": -2.7}, "F 2p": {"electrons_per_atom": 5.6, "centre_eV": -4.07, "lower_mark_eV": -6.2, "upper_mark_eV": -2.7}}, "states_at_the_fermi_level_per_eV_per_atom": null, "mean_states_per_eV_per_atom_in_ranges_from_the_fermi_level": {"−1.5 to 0 eV": 0.74, "−0.3 to 0 eV": 0.67, "0 to 0.3 eV": 0.016, "0 to 1.5 eV": 0.044}, "shares_at_the_fermi_level_percent": {"Ag 4d": 76, "F 2p": 19, "Tl 6s": 1, "Hg 5d": 1, "the rest": 3}, "states_at_the_fermi_level_per_eV_per_atom_of_its_element": null}, "ground_state": {"method": "r²SCAN", "program": "our DFT code", "energy_above_hull_meV_per_atom": 41, "magnetic_order": "none"}, "notes_on_the_results": {"notes": ["No value is given for the states at the Fermi level, since the states vary too steeply with energy there for an average to describe them.", "Within 1.5 eV of the Fermi level the density of states, per eV and atom and averaged over about 0.1 eV, is highest (2.98) at −0.95 eV. It stays above half of that from −1.08 to −0.88 eV. Unaveraged, it is under 0.002, as in a gap or a very light band, from about −1.92 to −1.12 eV."]}, "run_times": {"this_property": ["Our DFT code, r²SCAN single point with density of states (18 atoms, 196 k-points, 1,014-point k-mesh for the density of states): 42 s on 16 vCPUs (Intel Xeon)."]}}